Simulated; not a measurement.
{"formula": "Ca2TiO(PO4)2", "space_group": "Cc", "property": "electric field gradients and quadrupole couplings", "method": {"name": "r²SCAN", "program": "dft", "known_error": "In our tests on 74 crystals, 83 quadrupole couplings of various elements lay typically 10% from the measured ones, and within 25% four times in five, though small ones can be far off."}, "notes": ["The gradients are for atoms at rest. Vzz is the tensor's principal value of largest size. A coupling is the size of eQVzz/h, for the isotope's tabulated quadrupole moment Q (Stone, IAEA, INDC(NDS)-0833, 2021). A site's number counts its element's sites in the structure's order.", "The remaining notes are on the crystal's structure and ground state.", "In a wide-gap oxide of Ti, V, Nb, Ta, Mo or W, the gap in r²SCAN is typically 0 to 15% below the measured edge of absorption, by our tests."], "caution": "Some of these results are doubtful; see the notes after them.", "values": {"sites": {"Ca1": {"Vzz_1e21_V_per_m2": 3.05, "asymmetry": 0.53, "isotope": "43Ca", "quadrupole_coupling_size_MHz": 3.01, "highest_NQR_line_MHz": 0.626}, "Ca2": {"Vzz_1e21_V_per_m2": -2.34, "asymmetry": 0.29, "isotope": "43Ca", "quadrupole_coupling_size_MHz": 2.31, "highest_NQR_line_MHz": 0.491}, "Ti": {"Vzz_1e21_V_per_m2": -8.4, "asymmetry": 0.34, "Vzz_axis": "towards a neighbouring O", "isotope": "49Ti", "quadrupole_coupling_size_MHz": 50.2, "highest_NQR_line_MHz": 10.6}, "P1": {"Vzz_1e21_V_per_m2": 2.35, "asymmetry": 0.79}, "P2": {"Vzz_1e21_V_per_m2": 2.87, "asymmetry": 0.96}, "O1": {"Vzz_1e21_V_per_m2": 1.59, "asymmetry": 0.38, "isotope": "17O", "quadrupole_coupling_size_MHz": 0.985, "highest_NQR_line_MHz": 0.288}, "O2": {"Vzz_1e21_V_per_m2": 8.01, "asymmetry": 0.35, "isotope": "17O", "quadrupole_coupling_size_MHz": 4.96, "highest_NQR_line_MHz": 1.45}, "O3": {"Vzz_1e21_V_per_m2": 8.37, "asymmetry": 0.29, "isotope": "17O", "quadrupole_coupling_size_MHz": 5.18, "highest_NQR_line_MHz": 1.53}, "O4": {"Vzz_1e21_V_per_m2": 8.36, "asymmetry": 0.22, "isotope": "17O", "quadrupole_coupling_size_MHz": 5.18, "highest_NQR_line_MHz": 1.54}, "O5": {"Vzz_1e21_V_per_m2": 8.09, "asymmetry": 0.06, "isotope": "17O", "quadrupole_coupling_size_MHz": 5.01, "highest_NQR_line_MHz": 1.5}, "O6": {"Vzz_1e21_V_per_m2": 8.09, "asymmetry": 0.04, "isotope": "17O", "quadrupole_coupling_size_MHz": 5.01, "highest_NQR_line_MHz": 1.5}, "O7": {"Vzz_1e21_V_per_m2": 8.49, "asymmetry": 0.24, "isotope": "17O", "quadrupole_coupling_size_MHz": 5.25, "highest_NQR_line_MHz": 1.56}, "O8": {"Vzz_1e21_V_per_m2": 7.96, "asymmetry": 0.35, "isotope": "17O", "quadrupole_coupling_size_MHz": 4.93, "highest_NQR_line_MHz": 1.45}, "O9": {"Vzz_1e21_V_per_m2": 8.55, "asymmetry": 0.31, "isotope": "17O", "quadrupole_coupling_size_MHz": 5.29, "highest_NQR_line_MHz": 1.56}}}, "structure": {"cell": {"a": 7.155, "b": 15.482, "c": 6.659, "beta": 120.02}, "sites": [["Ca", "4a", 0, 0.0428, 0], ["Ca", "4a", 0.0045, 0.3781, 0.5068], ["Ti", "4a", 0.2376, 0.2467, 0.2414], ["P", "4a", 0.004, 0.1608, 0.5078], ["P", "4a", 0.0038, 0.4265, 0.0073], ["O", "4a", 0.005, 0.2013, 0.0105], ["O", "4a", 0.1168, 0.1038, 0.7236], ["O", "4a", 0.1174, 0.3658, 0.2241], ["O", "4a", 0.1664, 0.2223, 0.4882], ["O", "4a", 0.1753, 0.482, 0.0012], ["O", "4a", 0.3336, 0.0185, 0.5166], ["O", "4a", 0.3441, 0.2762, 0.0259], ["O", "4a", 0.3896, 0.3963, 0.7925], ["O", "4a", 0.3923, 0.1333, 0.2895]], "relaxed_in": "r²SCAN", "starting_structure": "a guess, made by putting other elements into another crystal's structure, and relaxing or resizing it with learned potentials"}, "ground_state": {"method": "r²SCAN", "program": "dft", "energy_above_hull_meV_per_atom": 10, "magnetic_order": "none"}, "notes_on_the_results": {"notes": ["Where the asymmetry is near 1, Vzz's sign and axis say little."]}, "run_times": {"this_property": ["r²SCAN single point with electric field gradients (28 atoms, 135 k-points): 21 s on 16 vCPUs (AMD EPYC)."]}}